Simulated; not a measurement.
{"material": "amorphous LaYO₃ on 4H-SiC", "family": "amorphous insulators on GaN and silicon carbide", "design": {"channel": "4H-SiC", "host": "Y", "guest": "La", "share": 0.5, "nitrogen": 0}, "what": "one periodic stack of amorphous LaYO₃ and 4H-SiC(0001), with two interfaces", "formula": "La18Y18C120H24O66Si120", "method": "Quenched from the melt with the learned potential PET-MAD, and partly relaxed in r²SCAN with the channel's inner planes held. The barriers use this stack's line-up, HSE06 edges for the channel, and dielectric-dependent PBE0 edges for the vibrating glass. The channel is two mirrored halves, whose backs are capped with hydrogen and face each other across a gap.", "check_against_measurements": {"summary": "Barriers for holes were compared with 18 photoemission values from three groups, mostly of simple oxides on GaN. A change of insulator within one group's values was 0.63 eV off, against 1.03 eV for predicting no change, but among the metal oxides alone it was hardly better than predicting no change. Barriers for electrons failed the same check (1.6 eV off, no better than no change), and oxynitrides, the interface's own dipole and the other properties are unchecked.", "properties": {"barrier for holes": {"bar": "missed, with an error in a change of 0.63 eV, where 0.5 was allowed and predicting no change gives 1.03", "least_change_taken_as_resolved": "0.65 eV"}}, "failed": {"barrier for electrons": "an error in a change of 1.63 eV, against a bar of 0.50 and 1.60 for predicting no change"}}, "known_limit": "Against 12 measured cases on GaN and SiC, ten of this method's conduction edges were within about 0.8 eV, as often high as low. MgO's was about 3 eV too low, and that of an oxide of Al and Ti 1.5 eV too high. So a change in the barrier for electrons between insulators was no better than predicting none.", "caveats": ["By our own rule, a cell is partly crystallised if its cations' strongest Bragg peak is over half a perfect crystal's. Glassy ones have 0.15 to 0.4 of it, and some lie between.", "The hybrid's gaps of these glasses can miss those of real films by about 2 eV either way. Silica's is 9.9 eV against a measured 8.9 (Afanas'ev and Stesmans, 2000), and MgO's barriers on GaN are 2.3 eV for holes and 0.1 for electrons, against a measured 1.2 and 2.8 (Supardan and colleagues, 2019)."], "caution": "Some of these results are doubtful; see the notes after them.", "quench_ps": 13.8, "partly_crystallised": false, "strongest_bragg_peak_of_the_cations": 0.294, "barriers_ev": {"electrons": -0.442, "holes": 2.691}, "r2scan_gap_at_one_k_point_ev": 1.673, "largest_force_left_ev_angstrom": 0.277, "structure_from_learned_potential": {"lattice_angstrom": [[9.228, 5.328, 0.0], [-9.228, 5.328, 0.0], [0.0, 0.0, 48.285]], "sites_fractional": [["Si", 0.0031, 0.5, 0.5675], ["Si", 0.1741, 0.8312, 0.5673], ["Si", 0.9985, 0.9999, 0.5674], ["Si", 0.1608, 0.3272, 0.5683], ["Si", 0.3317, 0.6627, 0.5684], ["Si", 0.3265, 0.1629, 0.567], ["Si", 0.5007, 0.4986, 0.5696], ["Si", 0.6651, 0.8392, 0.5689], ["Si", 0.5029, 0.0125, 0.5666], ["Si", 0.6726, 0.3391, 0.568], ["Si", 0.8385, 0.6684, 0.5691], ["Si", 0.8317, 0.1689, 0.5672], ["C", 0.1691, 0.6647, 0.554], ["C", 0.333, 0.0013, 0.5536], ["C", 0.1632, 0.1652, 0.5539], ["C", 0.3328, 0.4963, 0.5558], ["C", 0.4978, 0.8363, 0.5558], ["C", 0.4998, 0.3326, 0.5557], ["C", 0.6679, 0.6692, 0.5568], ["C", 0.8318, 0.0005, 0.5547], ["C", 0.6699, 0.1729, 0.5537], ["C", 0.8368, 0.5038, 0.5546], ["C", 0.004, 0.8339, 0.5556], ["C", 0.9997, 0.3325, 0.5543], ["Si", 0.1672, 0.6662, 0.5153], ["Si", 0.3331, 0.0001, 0.515], ["Si", 0.1659, 0.1665, 0.5152], ["Si", 0.3331, 0.4991, 0.5161], ["Si", 0.4994, 0.8337, 0.516], ["Si", 0.5, 0.3334, 0.516], ["Si", 0.6668, 0.6671, 0.5164], ["Si", 0.8328, 0.9999, 0.5156], ["Si", 0.6674, 0.1681, 0.5151], ["Si", 0.8339, 0.5008, 0.5156], ["Si", 0.0006, 0.8331, 0.5159], ["Si", 1.0, 0.3331, 0.5155], ["C", 0.1667, 0.5, 0.5025], ["C", 0.3333, 0.8333, 0.5025], ["C", 0.1667, 1.0, 0.5025], ["C", 0.3333, 0.3333, 0.5025], ["C", 0.5, 0.6667, 0.5025], ["C", 0.5, 0.1667, 0.5025], ["C", 0.6667, 0.5, 0.5025], ["C", 0.8333, 0.8333, 0.5025], ["C", 0.6667, 1.0, 0.5025], ["C", 0.8333, 0.3333, 0.5025], ["C", 0.0, 0.6667, 0.5025], ["C", 0.0, 0.1667, 0.5025], ["Si", 0.1667, 0.5, 0.4633], ["Si", 0.3333, 0.8333, 0.4633], ["Si", 0.1667, 1.0, 0.4633], ["Si", 0.3333, 0.3333, 0.4633], ["Si", 0.5, 0.6667, 0.4633], ["Si", 0.5, 0.1667, 0.4633], ["Si", 0.6667, 0.5, 0.4633], ["Si", 0.8333, 0.8333, 0.4633], ["Si", 0.6667, 1.0, 0.4633], ["Si", 0.8333, 0.3333, 0.4633], ["Si", 0.0, 0.6667, 0.4633], ["Si", 0.0, 0.1667, 0.4633], ["C", 0.1667, 0.6667, 0.4502], ["C", 0.3333, 0.0, 0.4502], ["C", 0.1667, 0.1667, 0.4502], ["C", 0.3333, 0.5, 0.4502], ["C", 0.5, 0.8333, 0.4502], ["C", 0.5, 0.3333, 0.4502], ["C", 0.6667, 0.6667, 0.4502], ["C", 0.8333, 0.0, 0.4502], ["C", 0.6667, 0.1667, 0.4502], ["C", 0.8333, 0.5, 0.4502], ["C", 0.0, 0.8333, 0.4502], ["C", 0.0, 0.3333, 0.4502], ["Si", 0.1667, 0.6667, 0.4111], ["Si", 0.3333, 0.0, 0.4111], ["Si", 0.1667, 0.1667, 0.4111], ["Si", 0.3333, 0.5, 0.4111], ["Si", 0.5, 0.8333, 0.4111], ["Si", 0.5, 0.3333, 0.4111], ["Si", 0.6667, 0.6667, 0.4111], ["Si", 0.8333, 0.0, 0.4111], ["Si", 0.6667, 0.1667, 0.4111], ["Si", 0.8333, 0.5, 0.4111], ["Si", 0.0, 0.8333, 0.4111], ["Si", 0.0, 0.3333, 0.4111], ["C", 1.0, 0.5, 0.3982], ["C", 0.1667, 0.8333, 0.3982], ["C", 0.0, 0.0, 0.3982], ["C", 0.1667, 0.3333, 0.3982], ["C", 0.3333, 0.6667, 0.3982], ["C", 0.3333, 0.1667, 0.3982], ["C", 0.5, 0.5, 0.3982], ["C", 0.6667, 0.8333, 0.3982], ["C", 0.5, 1.0, 0.3982], ["C", 0.6667, 0.3333, 0.3982], ["C", 0.8333, 0.6667, 0.3982], ["C", 0.8333, 0.1667, 0.3982], ["Si", 1.0, 0.5, 0.359], ["Si", 0.1667, 0.8333, 0.359], ["Si", 0.0, 0.0, 0.359], ["Si", 0.1667, 0.3333, 0.359], ["Si", 0.3333, 0.6667, 0.359], ["Si", 0.3333, 0.1667, 0.359], ["Si", 0.5, 0.5, 0.359], ["Si", 0.6667, 0.8333, 0.359], ["Si", 0.5, 1.0, 0.359], ["Si", 0.6667, 0.3333, 0.359], ["Si", 0.8333, 0.6667, 0.359], ["Si", 0.8333, 0.1667, 0.359], ["C", 0.1667, 0.6667, 0.3459], ["C", 0.3333, 0.0, 0.3459], ["C", 0.1667, 0.1667, 0.3459], ["C", 0.3333, 0.5, 0.3459], ["C", 0.5, 0.8333, 0.3459], ["C", 0.5, 0.3333, 0.3459], ["C", 0.6667, 0.6667, 0.3459], ["C", 0.8333, 0.0, 0.3459], ["C", 0.6667, 0.1667, 0.3459], ["C", 0.8333, 0.5, 0.3459], ["C", 0.0, 0.8333, 0.3459], ["C", 0.0, 0.3333, 0.3459], ["H", 0.1667, 0.6667, 0.3237], ["H", 0.3333, 0.0, 0.3237], ["H", 0.1667, 0.1667, 0.3237], ["H", 0.3333, 0.5, 0.3237], ["H", 0.5, 0.8333, 0.3237], ["H", 0.5, 0.3333, 0.3237], ["H", 0.6667, 0.6667, 0.3237], ["H", 0.8333, 0.0, 0.3237], ["H", 0.6667, 0.1667, 0.3237], ["H", 0.8333, 0.5, 0.3237], ["H", 0.0, 0.8333, 0.3237], ["H", 0.0, 0.3333, 0.3237], ["Si", 0.0013, 0.5054, 0.9992], ["Si", 0.1663, 0.8383, 0.9989], ["Si", 0.0022, 0.0033, 0.9996], ["Si", 0.1725, 0.3342, 0.9982], ["Si", 0.3322, 0.6637, 0.9996], ["Si", 0.3429, 0.1698, 0.9997], ["Si", 0.5028, 0.4984, 0.0017], ["Si", 0.6589, 0.8248, 0.0002], ["Si", 0.496, 0.9938, 0.0005], ["Si", 0.6708, 0.3425, 0.0007], ["Si", 0.8353, 0.6767, 0.0008], ["Si", 0.8271, 0.1607, 0.9987], ["C", 0.1677, 0.6698, 0.0121], ["C", 0.3336, 0.9998, 0.0131], ["C", 0.1713, 0.1685, 0.012], ["C", 0.3337, 0.4994, 0.013], ["C", 0.4972, 0.83, 0.0135], ["C", 0.503, 0.3339, 0.0144], ["C", 0.6662, 0.6664, 0.0144], ["C", 0.8303, 0.9968, 0.0119], ["C", 0.6646, 0.1671, 0.0118], ["C", 0.8375, 0.5071, 0.0131], ["C", 0.0033, 0.8392, 0.0134], ["C", 0.9993, 0.3322, 0.0105], ["Si", 0.1668, 0.6674, 0.0517], ["Si", 0.333, 0.9998, 0.0521], ["Si", 0.1677, 0.1672, 0.0516], ["Si", 0.3329, 0.4997, 0.052], ["Si", 0.4992, 0.8324, 0.0524], ["Si", 0.5003, 0.3331, 0.0527], ["Si", 0.6666, 0.6668, 0.0527], ["Si", 0.8328, 0.9994, 0.0517], ["Si", 0.6663, 0.1667, 0.0517], ["Si", 0.8343, 0.5015, 0.0522], ["Si", 0.001, 0.8346, 0.0522], ["Si", 0.9999, 0.333, 0.0511], ["C", 0.1667, 0.5, 0.0651], ["C", 0.3333, 0.8333, 0.0651], ["C", 0.1667, 1.0, 0.0651], ["C", 0.3333, 0.3333, 0.0651], ["C", 0.5, 0.6667, 0.0651], ["C", 0.5, 0.1667, 0.0651], ["C", 0.6667, 0.5, 0.0651], ["C", 0.8333, 0.8333, 0.0651], ["C", 0.6667, 1.0, 0.0651], ["C", 0.8333, 0.3333, 0.0651], ["C", 0.0, 0.6667, 0.0651], ["C", 0.0, 0.1667, 0.0651], ["Si", 0.1667, 0.5, 0.1043], ["Si", 0.3333, 0.8333, 0.1043], ["Si", 0.1667, 1.0, 0.1043], ["Si", 0.3333, 0.3333, 0.1043], ["Si", 0.5, 0.6667, 0.1043], ["Si", 0.5, 0.1667, 0.1043], ["Si", 0.6667, 0.5, 0.1043], ["Si", 0.8333, 0.8333, 0.1043], ["Si", 0.6667, 1.0, 0.1043], ["Si", 0.8333, 0.3333, 0.1043], ["Si", 0.0, 0.6667, 0.1043], ["Si", 0.0, 0.1667, 0.1043], ["C", 0.1667, 0.6667, 0.1174], ["C", 0.3333, 0.0, 0.1174], ["C", 0.1667, 0.1667, 0.1174], ["C", 0.3333, 0.5, 0.1174], ["C", 0.5, 0.8333, 0.1174], ["C", 0.5, 0.3333, 0.1174], ["C", 0.6667, 0.6667, 0.1174], ["C", 0.8333, 0.0, 0.1174], ["C", 0.6667, 0.1667, 0.1174], ["C", 0.8333, 0.5, 0.1174], ["C", 0.0, 0.8333, 0.1174], ["C", 0.0, 0.3333, 0.1174], ["Si", 0.1667, 0.6667, 0.1564], ["Si", 0.3333, 0.0, 0.1564], ["Si", 0.1667, 0.1667, 0.1564], ["Si", 0.3333, 0.5, 0.1564], ["Si", 0.5, 0.8333, 0.1564], ["Si", 0.5, 0.3333, 0.1564], ["Si", 0.6667, 0.6667, 0.1564], ["Si", 0.8333, 0.0, 0.1564], ["Si", 0.6667, 0.1667, 0.1564], ["Si", 0.8333, 0.5, 0.1564], ["Si", 0.0, 0.8333, 0.1564], ["Si", 0.0, 0.3333, 0.1564], ["C", 1.0, 0.5, 0.1694], ["C", 0.1667, 0.8333, 0.1694], ["C", 0.0, 0.0, 0.1694], ["C", 0.1667, 0.3333, 0.1694], ["C", 0.3333, 0.6667, 0.1694], ["C", 0.3333, 0.1667, 0.1694], ["C", 0.5, 0.5, 0.1694], ["C", 0.6667, 0.8333, 0.1694], ["C", 0.5, 1.0, 0.1694], ["C", 0.6667, 0.3333, 0.1694], ["C", 0.8333, 0.6667, 0.1694], ["C", 0.8333, 0.1667, 0.1694], ["Si", 1.0, 0.5, 0.2086], ["Si", 0.1667, 0.8333, 0.2086], ["Si", 0.0, 0.0, 0.2086], ["Si", 0.1667, 0.3333, 0.2086], ["Si", 0.3333, 0.6667, 0.2086], ["Si", 0.3333, 0.1667, 0.2086], ["Si", 0.5, 0.5, 0.2086], ["Si", 0.6667, 0.8333, 0.2086], ["Si", 0.5, 1.0, 0.2086], ["Si", 0.6667, 0.3333, 0.2086], ["Si", 0.8333, 0.6667, 0.2086], ["Si", 0.8333, 0.1667, 0.2086], ["C", 0.1667, 0.6667, 0.2216], ["C", 0.3333, 0.0, 0.2216], ["C", 0.1667, 0.1667, 0.2216], ["C", 0.3333, 0.5, 0.2216], ["C", 0.5, 0.8333, 0.2216], ["C", 0.5, 0.3333, 0.2216], ["C", 0.6667, 0.6667, 0.2216], ["C", 0.8333, 0.0, 0.2216], ["C", 0.6667, 0.1667, 0.2216], ["C", 0.8333, 0.5, 0.2216], ["C", 0.0, 0.8333, 0.2216], ["C", 0.0, 0.3333, 0.2216], ["H", 0.1667, 0.6667, 0.2438], ["H", 0.3333, 0.0, 0.2438], ["H", 0.1667, 0.1667, 0.2438], ["H", 0.3333, 0.5, 0.2438], ["H", 0.5, 0.8333, 0.2438], ["H", 0.5, 0.3333, 0.2438], ["H", 0.6667, 0.6667, 0.2438], ["H", 0.8333, 0.0, 0.2438], ["H", 0.6667, 0.1667, 0.2438], ["H", 0.8333, 0.5, 0.2438], ["H", 0.0, 0.8333, 0.2438], ["H", 0.0, 0.3333, 0.2438], ["O", 0.8461, 0.671, 0.6035], ["O", 0.7494, 0.2425, 0.7361], ["O", 0.3334, 0.6529, 0.6026], ["La", 0.8533, 0.7339, 0.8766], ["Y", 0.3159, 0.8178, 0.9381], ["O", 0.2959, 0.1368, 0.7657], ["O", 0.3879, 0.3462, 0.657], ["O", 0.3651, 0.0169, 0.9156], ["O", 0.9668, 0.629, 0.8992], ["O", 0.4846, 0.6561, 0.655], ["O", 0.8136, 0.4947, 0.8441], ["O", 0.062, 0.4725, 0.7891], ["O", 0.4743, 0.7885, 0.9109], ["La", 0.2404, 0.4775, 0.8216], ["O", 0.7574, 0.6532, 0.7758], ["O", 0.1794, 0.3357, 0.964], ["O", 0.7212, 0.5808, 0.6642], ["O", 0.0152, 0.1328, 0.7717], ["Y", 0.9067, 0.4215, 0.8779], ["La", 0.8786, 0.4969, 0.6357], ["O", 0.0182, 0.9002, 0.7284], ["Y", 0.3033, 0.4664, 0.631], ["Y", 0.4877, 0.2603, 0.6271], ["O", 0.8259, 0.168, 0.601], ["O", 0.3379, 0.4756, 0.7741], ["La", 0.5886, 0.1735, 0.9377], ["O", 0.8123, 0.1462, 0.9641], ["O", 0.058, 0.4012, 0.8506], ["La", 0.5559, 0.2522, 0.7571], ["Y", 0.2326, 0.0834, 0.8078], ["Y", 0.8459, 0.5562, 0.939], ["La", 0.5128, 0.9023, 0.7925], ["La", 0.8097, 0.9087, 0.9343], ["La", 0.8987, 0.2906, 0.6976], ["O", 0.7377, 0.1084, 0.8051], ["O", 0.7711, 0.0563, 0.6892], ["O", 0.7151, 0.2905, 0.6652], ["O", 0.2815, 0.7797, 0.7763], ["O", 0.0587, 0.8741, 0.7911], ["O", 0.4484, 0.7525, 0.8317], ["O", 0.4396, 0.025, 0.7343], ["Y", 0.8932, 0.2572, 0.7721], ["O", 0.6368, 0.8012, 0.9665], ["O", 0.4866, 0.9752, 0.9665], ["La", 0.227, 0.6625, 0.6842], ["O", 0.5107, 0.0436, 0.5998], ["O", 0.6472, 0.8514, 0.7578], ["O", 0.3984, 0.632, 0.7196], ["La", 0.9401, 0.131, 0.6326], ["O", 0.1972, 0.8276, 0.6008], ["La", 0.5155, 0.1138, 0.6887], ["Y", 0.5603, 0.6048, 0.7528], ["O", 0.5021, 0.4948, 0.6042], ["O", 0.1836, 0.2261, 0.8321], ["O", 0.7535, 0.366, 0.7882], ["Y", 0.516, 0.5178, 0.687], ["O", 0.3678, 0.1737, 0.9662], ["Y", 0.6972, 0.7066, 0.63], ["O", 0.7639, 0.9042, 0.8709], ["O", 0.0087, 0.4992, 0.6007], ["O", 0.1031, 0.4241, 0.6614], ["Y", 0.2188, 0.2754, 0.7482], ["O", 0.0244, 0.2481, 0.9037], ["O", 0.7077, 0.6574, 0.9144], ["O", 0.0551, 0.7224, 0.6646], ["O", 0.8399, 0.7027, 0.9677], ["O", 0.1686, 0.8511, 0.9647], ["O", 0.4744, 0.3895, 0.7291], ["Y", 0.2099, 0.8969, 0.7482], ["O", 0.9951, 0.9325, 0.9039], ["O", 0.8976, 0.8926, 0.6544], ["O", 0.3312, 0.6581, 0.9654], ["La", 0.9676, 0.1501, 0.8613], ["O", 0.9948, 0.0017, 0.6013], ["Y", 0.8932, 0.8957, 0.7639], ["La", 0.4541, 0.8656, 0.6285], ["O", 0.0751, 0.3577, 0.7339], ["O", 0.001, 0.5136, 0.9649], ["La", 0.4665, 0.5878, 0.9345], ["La", 0.1928, 0.0726, 0.9327], ["Y", 0.8996, 0.7679, 0.6901], ["O", 0.5081, 0.4913, 0.9685], ["O", 0.1459, 0.3089, 0.6023], ["La", 0.9176, 0.5972, 0.7991], ["O", 0.8141, 0.348, 0.9198], ["O", 0.7389, 0.1794, 0.8658], ["O", 0.6811, 0.3644, 0.967], ["O", 0.1347, 0.6875, 0.7243], ["La", 0.5575, 0.9034, 0.8691], ["Y", 0.2148, 0.5813, 0.7525], ["Y", 0.6055, 0.8635, 0.7112], ["O", 0.4509, 0.8783, 0.6808], ["La", 0.1325, 0.9341, 0.632], ["O", 0.6832, 0.354, 0.6018], ["Y", 0.9915, 0.3232, 0.9426], ["Y", 0.6749, 0.247, 0.8273], ["O", 0.3066, 0.1501, 0.6006], ["O", 0.3747, 0.0497, 0.6504], ["O", 0.6591, 0.8514, 0.6033], ["O", 0.0038, 0.0101, 0.9653], ["O", 0.4527, 0.1051, 0.8129], ["O", 0.692, 0.7125, 0.7127]]}, "structure_after_r2scan": {"lattice_angstrom": [[9.228, 5.328, 0.0], [-9.228, 5.328, 0.0], [0.0, 0.0, 48.285]], "sites_fractional": [["Si", 0.0035, 0.5004, 0.5671], ["Si", 0.1759, 0.8312, 0.5669], ["Si", 0.9994, 0.9999, 0.5673], ["Si", 0.1621, 0.3282, 0.5677], ["Si", 0.3313, 0.6607, 0.568], ["Si", 0.3271, 0.1629, 0.5673], ["Si", 0.5049, 0.5009, 0.5684], ["Si", 0.6654, 0.8382, 0.5692], ["Si", 0.5029, 0.0112, 0.567], ["Si", 0.671, 0.3375, 0.5677], ["Si", 0.8401, 0.6689, 0.5689], ["Si", 0.8323, 0.1695, 0.5671], ["C", 0.1695, 0.6642, 0.5538], ["C", 0.3344, 0.0017, 0.5536], ["C", 0.164, 0.1654, 0.554], ["C", 0.3344, 0.4964, 0.5555], ["C", 0.4979, 0.8354, 0.5562], ["C", 0.4999, 0.3324, 0.5555], ["C", 0.6706, 0.6707, 0.5563], ["C", 0.8321, 0.0006, 0.5551], ["C", 0.6695, 0.1716, 0.5538], ["C", 0.8362, 0.5029, 0.5547], ["C", 0.0054, 0.8343, 0.5556], ["C", 0.0003, 0.3329, 0.5542], ["Si", 0.1673, 0.6661, 0.5152], ["Si", 0.3334, 0.0003, 0.5151], ["Si", 0.166, 0.1664, 0.5153], ["Si", 0.3332, 0.4989, 0.5158], ["Si", 0.4993, 0.8337, 0.5161], ["Si", 0.4998, 0.333, 0.5159], ["Si", 0.6676, 0.6676, 0.5162], ["Si", 0.8328, 0.9999, 0.5157], ["Si", 0.6672, 0.1678, 0.5152], ["Si", 0.8337, 0.5006, 0.5156], ["Si", 0.001, 0.8333, 0.5159], ["Si", 1.0, 0.333, 0.5154], ["C", 0.1667, 0.5, 0.5025], ["C", 0.3333, 0.8333, 0.5025], ["C", 0.1667, 1.0, 0.5025], ["C", 0.3333, 0.3333, 0.5025], ["C", 0.5, 0.6667, 0.5025], ["C", 0.5, 0.1667, 0.5025], ["C", 0.6667, 0.5, 0.5025], ["C", 0.8333, 0.8333, 0.5025], ["C", 0.6667, 1.0, 0.5025], ["C", 0.8333, 0.3333, 0.5025], ["C", 0.0, 0.6667, 0.5025], ["C", 0.0, 0.1667, 0.5025], ["Si", 0.1667, 0.5, 0.4633], ["Si", 0.3333, 0.8333, 0.4633], ["Si", 0.1667, 1.0, 0.4633], ["Si", 0.3333, 0.3333, 0.4633], ["Si", 0.5, 0.6667, 0.4633], ["Si", 0.5, 0.1667, 0.4633], ["Si", 0.6667, 0.5, 0.4633], ["Si", 0.8333, 0.8333, 0.4633], ["Si", 0.6667, 1.0, 0.4633], ["Si", 0.8333, 0.3333, 0.4633], ["Si", 0.0, 0.6667, 0.4633], ["Si", 0.0, 0.1667, 0.4633], ["C", 0.1667, 0.6667, 0.4502], ["C", 0.3333, 0.0, 0.4502], ["C", 0.1667, 0.1667, 0.4502], ["C", 0.3333, 0.5, 0.4502], ["C", 0.5, 0.8333, 0.4502], ["C", 0.5, 0.3333, 0.4502], ["C", 0.6667, 0.6667, 0.4502], ["C", 0.8333, 0.0, 0.4502], ["C", 0.6667, 0.1667, 0.4502], ["C", 0.8333, 0.5, 0.4502], ["C", 0.0, 0.8333, 0.4502], ["C", 0.0, 0.3333, 0.4502], ["Si", 0.1667, 0.6667, 0.4111], ["Si", 0.3333, 0.0, 0.4111], ["Si", 0.1667, 0.1667, 0.4111], ["Si", 0.3333, 0.5, 0.4111], ["Si", 0.5, 0.8333, 0.4111], ["Si", 0.5, 0.3333, 0.4111], ["Si", 0.6667, 0.6667, 0.4111], ["Si", 0.8333, 0.0, 0.4111], ["Si", 0.6667, 0.1667, 0.4111], ["Si", 0.8333, 0.5, 0.4111], ["Si", 0.0, 0.8333, 0.4111], ["Si", 0.0, 0.3333, 0.4111], ["C", 1.0, 0.5, 0.3982], ["C", 0.1667, 0.8333, 0.3982], ["C", 0.0, 0.0, 0.3982], ["C", 0.1667, 0.3333, 0.3982], ["C", 0.3333, 0.6667, 0.3982], ["C", 0.3333, 0.1667, 0.3982], ["C", 0.5, 0.5, 0.3982], ["C", 0.6667, 0.8333, 0.3982], ["C", 0.5, 1.0, 0.3982], ["C", 0.6667, 0.3333, 0.3982], ["C", 0.8333, 0.6667, 0.3982], ["C", 0.8333, 0.1667, 0.3982], ["Si", 1.0, 0.5, 0.359], ["Si", 0.1667, 0.8333, 0.359], ["Si", 0.0, 0.0, 0.359], ["Si", 0.1667, 0.3333, 0.359], ["Si", 0.3333, 0.6667, 0.359], ["Si", 0.3333, 0.1667, 0.359], ["Si", 0.5, 0.5, 0.359], ["Si", 0.6667, 0.8333, 0.359], ["Si", 0.5, 1.0, 0.359], ["Si", 0.6667, 0.3333, 0.359], ["Si", 0.8333, 0.6667, 0.359], ["Si", 0.8333, 0.1667, 0.359], ["C", 0.1667, 0.6667, 0.3459], ["C", 0.3333, 0.0, 0.3459], ["C", 0.1667, 0.1667, 0.3459], ["C", 0.3333, 0.5, 0.3459], ["C", 0.5, 0.8333, 0.3459], ["C", 0.5, 0.3333, 0.3459], ["C", 0.6667, 0.6667, 0.3459], ["C", 0.8333, 0.0, 0.3459], ["C", 0.6667, 0.1667, 0.3459], ["C", 0.8333, 0.5, 0.3459], ["C", 0.0, 0.8333, 0.3459], ["C", 0.0, 0.3333, 0.3459], ["H", 0.1667, 0.6667, 0.3237], ["H", 0.3333, 0.0, 0.3237], ["H", 0.1667, 0.1667, 0.3237], ["H", 0.3333, 0.5, 0.3237], ["H", 0.5, 0.8333, 0.3237], ["H", 0.5, 0.3333, 0.3237], ["H", 0.6667, 0.6667, 0.3237], ["H", 0.8333, 0.0, 0.3237], ["H", 0.6667, 0.1667, 0.3237], ["H", 0.8333, 0.5, 0.3237], ["H", 0.0, 0.8333, 0.3237], ["H", 0.0, 0.3333, 0.3237], ["Si", 0.0005, 0.5032, 0.9989], ["Si", 0.1644, 0.8356, 0.999], ["Si", 0.0031, 0.0024, 0.0004], ["Si", 0.1737, 0.3347, 0.9985], ["Si", 0.3311, 0.6645, 0.9998], ["Si", 0.3405, 0.1682, 0.9996], ["Si", 0.5028, 0.4976, 0.0014], ["Si", 0.6575, 0.8246, 0.0003], ["Si", 0.4948, 0.9934, 0.0005], ["Si", 0.669, 0.3397, 0.0003], ["Si", 0.8345, 0.6752, 0.0005], ["Si", 0.8263, 0.1588, 0.9989], ["C", 0.1659, 0.6677, 0.0122], ["C", 0.3321, 0.9985, 0.013], ["C", 0.1709, 0.1685, 0.0123], ["C", 0.3346, 0.5004, 0.0129], ["C", 0.4967, 0.8303, 0.0136], ["C", 0.502, 0.3326, 0.014], ["C", 0.6661, 0.666, 0.014], ["C", 0.8301, 0.9957, 0.012], ["C", 0.6641, 0.166, 0.0118], ["C", 0.836, 0.5052, 0.0126], ["C", 0.0018, 0.8369, 0.0135], ["C", 0.999, 0.3311, 0.0104], ["Si", 0.1664, 0.667, 0.0517], ["Si", 0.3327, 0.9995, 0.052], ["Si", 0.1678, 0.1672, 0.0517], ["Si", 0.3333, 0.5, 0.052], ["Si", 0.4991, 0.8324, 0.0523], ["Si", 0.5002, 0.3328, 0.0525], ["Si", 0.6666, 0.6666, 0.0525], ["Si", 0.8325, 0.9989, 0.0518], ["Si", 0.6659, 0.1665, 0.0517], ["Si", 0.834, 0.5013, 0.0519], ["Si", 0.0006, 0.834, 0.0522], ["Si", 0.9998, 0.3328, 0.0511], ["C", 0.1667, 0.5, 0.0651], ["C", 0.3333, 0.8333, 0.0651], ["C", 0.1667, 1.0, 0.0651], ["C", 0.3333, 0.3333, 0.0651], ["C", 0.5, 0.6667, 0.0651], ["C", 0.5, 0.1667, 0.0651], ["C", 0.6667, 0.5, 0.0651], ["C", 0.8333, 0.8333, 0.0651], ["C", 0.6667, 1.0, 0.0651], ["C", 0.8333, 0.3333, 0.0651], ["C", 0.0, 0.6667, 0.0651], ["C", 0.0, 0.1667, 0.0651], ["Si", 0.1667, 0.5, 0.1043], ["Si", 0.3333, 0.8333, 0.1043], ["Si", 0.1667, 1.0, 0.1043], ["Si", 0.3333, 0.3333, 0.1043], ["Si", 0.5, 0.6667, 0.1043], ["Si", 0.5, 0.1667, 0.1043], ["Si", 0.6667, 0.5, 0.1043], ["Si", 0.8333, 0.8333, 0.1043], ["Si", 0.6667, 1.0, 0.1043], ["Si", 0.8333, 0.3333, 0.1043], ["Si", 0.0, 0.6667, 0.1043], ["Si", 0.0, 0.1667, 0.1043], ["C", 0.1667, 0.6667, 0.1174], ["C", 0.3333, 0.0, 0.1174], ["C", 0.1667, 0.1667, 0.1174], ["C", 0.3333, 0.5, 0.1174], ["C", 0.5, 0.8333, 0.1174], ["C", 0.5, 0.3333, 0.1174], ["C", 0.6667, 0.6667, 0.1174], ["C", 0.8333, 0.0, 0.1174], ["C", 0.6667, 0.1667, 0.1174], ["C", 0.8333, 0.5, 0.1174], ["C", 0.0, 0.8333, 0.1174], ["C", 0.0, 0.3333, 0.1174], ["Si", 0.1667, 0.6667, 0.1564], ["Si", 0.3333, 0.0, 0.1564], ["Si", 0.1667, 0.1667, 0.1564], ["Si", 0.3333, 0.5, 0.1564], ["Si", 0.5, 0.8333, 0.1564], ["Si", 0.5, 0.3333, 0.1564], ["Si", 0.6667, 0.6667, 0.1564], ["Si", 0.8333, 0.0, 0.1564], ["Si", 0.6667, 0.1667, 0.1564], ["Si", 0.8333, 0.5, 0.1564], ["Si", 0.0, 0.8333, 0.1564], ["Si", 0.0, 0.3333, 0.1564], ["C", 1.0, 0.5, 0.1694], ["C", 0.1667, 0.8333, 0.1694], ["C", 0.0, 0.0, 0.1694], ["C", 0.1667, 0.3333, 0.1694], ["C", 0.3333, 0.6667, 0.1694], ["C", 0.3333, 0.1667, 0.1694], ["C", 0.5, 0.5, 0.1694], ["C", 0.6667, 0.8333, 0.1694], ["C", 0.5, 1.0, 0.1694], ["C", 0.6667, 0.3333, 0.1694], ["C", 0.8333, 0.6667, 0.1694], ["C", 0.8333, 0.1667, 0.1694], ["Si", 1.0, 0.5, 0.2086], ["Si", 0.1667, 0.8333, 0.2086], ["Si", 0.0, 0.0, 0.2086], ["Si", 0.1667, 0.3333, 0.2086], ["Si", 0.3333, 0.6667, 0.2086], ["Si", 0.3333, 0.1667, 0.2086], ["Si", 0.5, 0.5, 0.2086], ["Si", 0.6667, 0.8333, 0.2086], ["Si", 0.5, 1.0, 0.2086], ["Si", 0.6667, 0.3333, 0.2086], ["Si", 0.8333, 0.6667, 0.2086], ["Si", 0.8333, 0.1667, 0.2086], ["C", 0.1667, 0.6667, 0.2216], ["C", 0.3333, 0.0, 0.2216], ["C", 0.1667, 0.1667, 0.2216], ["C", 0.3333, 0.5, 0.2216], ["C", 0.5, 0.8333, 0.2216], ["C", 0.5, 0.3333, 0.2216], ["C", 0.6667, 0.6667, 0.2216], ["C", 0.8333, 0.0, 0.2216], ["C", 0.6667, 0.1667, 0.2216], ["C", 0.8333, 0.5, 0.2216], ["C", 0.0, 0.8333, 0.2216], ["C", 0.0, 0.3333, 0.2216], ["H", 0.1667, 0.6667, 0.2438], ["H", 0.3333, 0.0, 0.2438], ["H", 0.1667, 0.1667, 0.2438], ["H", 0.3333, 0.5, 0.2438], ["H", 0.5, 0.8333, 0.2438], ["H", 0.5, 0.3333, 0.2438], ["H", 0.6667, 0.6667, 0.2438], ["H", 0.8333, 0.0, 0.2438], ["H", 0.6667, 0.1667, 0.2438], ["H", 0.8333, 0.5, 0.2438], ["H", 0.0, 0.8333, 0.2438], ["H", 0.0, 0.3333, 0.2438], ["O", 0.8512, 0.6733, 0.6035], ["O", 0.6911, 0.2096, 0.7357], ["O", 0.332, 0.644, 0.6024], ["La", 0.8311, 0.7138, 0.8755], ["Y", 0.3111, 0.8221, 0.9378], ["O", 0.2373, 0.1053, 0.7667], ["O", 0.3762, 0.3186, 0.654], ["O", 0.3628, 0.0234, 0.9153], ["O", 0.9421, 0.6048, 0.897], ["O", 0.4973, 0.6311, 0.6594], ["O", 0.7745, 0.4697, 0.8425], ["O", 0.0084, 0.4312, 0.7906], ["O", 0.4494, 0.7749, 0.9078], ["La", 0.1977, 0.4497, 0.8214], ["O", 0.7038, 0.6191, 0.775], ["O", 0.1849, 0.3397, 0.9644], ["O", 0.7335, 0.5685, 0.6617], ["O", 0.9538, 0.0984, 0.7698], ["Y", 0.8701, 0.3961, 0.8754], ["La", 0.8697, 0.4776, 0.6343], ["O", 0.9794, 0.8861, 0.7283], ["Y", 0.3324, 0.4612, 0.628], ["Y", 0.4877, 0.2211, 0.6284], ["O", 0.8275, 0.1733, 0.6011], ["O", 0.2816, 0.4352, 0.7731], ["La", 0.5878, 0.1654, 0.9372], ["O", 0.8116, 0.1424, 0.9644], ["O", 0.0417, 0.3744, 0.8574], ["La", 0.4971, 0.2153, 0.7584], ["Y", 0.1831, 0.0468, 0.8085], ["Y", 0.8424, 0.5446, 0.939], ["La", 0.464, 0.863, 0.7879], ["La", 0.8171, 0.8884, 0.9369], ["La", 0.8353, 0.2525, 0.6974], ["O", 0.6728, 0.0698, 0.8027], ["O", 0.6826, 0.015, 0.6889], ["O", 0.65, 0.2682, 0.6677], ["O", 0.2179, 0.7397, 0.778], ["O", 0.0035, 0.8405, 0.7909], ["O", 0.4071, 0.7158, 0.8277], ["O", 0.3795, 0.9857, 0.7373], ["Y", 0.8361, 0.2229, 0.7715], ["O", 0.6334, 0.8017, 0.9664], ["O", 0.484, 0.9742, 0.9664], ["La", 0.1725, 0.6099, 0.6865], ["O", 0.51, 0.0403, 0.6007], ["O", 0.6026, 0.8121, 0.7535], ["O", 0.3456, 0.6086, 0.723], ["La", 0.9529, 0.1448, 0.6313], ["O", 0.202, 0.8255, 0.6004], ["La", 0.4725, 0.0522, 0.6918], ["Y", 0.5059, 0.5642, 0.7509], ["O", 0.5151, 0.5067, 0.603], ["O", 0.1489, 0.1978, 0.8326], ["O", 0.702, 0.333, 0.7879], ["Y", 0.5313, 0.459, 0.6842], ["O", 0.3606, 0.1711, 0.9659], ["Y", 0.7062, 0.7092, 0.6304], ["O", 0.751, 0.8884, 0.8666], ["O", 0.0119, 0.5025, 0.6004], ["O", 0.0235, 0.3773, 0.6617], ["Y", 0.1575, 0.235, 0.7474], ["O", 0.0435, 0.1992, 0.9117], ["O", 0.6971, 0.6443, 0.9146], ["O", 0.0432, 0.705, 0.6639], ["O", 0.8397, 0.6988, 0.9669], ["O", 0.1624, 0.8423, 0.9649], ["O", 0.4303, 0.3513, 0.7278], ["Y", 0.1528, 0.8618, 0.75], ["O", 0.9891, 0.9209, 0.8992], ["O", 0.8921, 0.8836, 0.6572], ["O", 0.3277, 0.6623, 0.9654], ["La", 0.968, 0.1229, 0.8681], ["O", 0.9937, 0.9996, 0.6015], ["Y", 0.8359, 0.8607, 0.7626], ["La", 0.4372, 0.8506, 0.6278], ["O", 0.0186, 0.3275, 0.7328], ["O", 0.9983, 0.5067, 0.9644], ["La", 0.4547, 0.5864, 0.9362], ["La", 0.1917, 0.0866, 0.9321], ["Y", 0.8905, 0.7437, 0.6907], ["O", 0.511, 0.4905, 0.9681], ["O", 0.151, 0.3143, 0.6021], ["La", 0.8654, 0.5686, 0.798], ["O", 0.8194, 0.3318, 0.9186], ["O", 0.6957, 0.1553, 0.865], ["O", 0.6803, 0.3569, 0.9663], ["O", 0.0678, 0.6513, 0.7252], ["La", 0.5395, 0.8791, 0.8655], ["Y", 0.1571, 0.5452, 0.7535], ["Y", 0.5556, 0.7874, 0.7028], ["O", 0.3902, 0.8121, 0.6784], ["La", 0.1174, 0.9153, 0.6313], ["O", 0.6771, 0.3476, 0.6017], ["Y", 0.9923, 0.3128, 0.9432], ["Y", 0.6236, 0.2135, 0.8267], ["O", 0.3078, 0.1492, 0.6008], ["O", 0.3541, 0.0145, 0.6505], ["O", 0.6566, 0.845, 0.6037], ["O", 0.0087, 0.0094, 0.9661], ["O", 0.4041, 0.0815, 0.811], ["O", 0.6603, 0.6563, 0.712]]}, "definitions": "The barrier for holes is the channel's valence edge less the insulator's, and that for electrons is the insulator's conduction edge less the channel's. By our own rule, the glass's valence edge passes over one filled level for every 20 anions, which in oxides usually puts it 0.2 to 0.7 eV under the highest, and with nitrogen can put it further. Its conduction edge passes over up to as many empty levels that are spread over fewer than ten atoms.", "notes_on_the_results": {"caveats": ["Half or more of this design's stacks partly crystallised, so its mean barriers aren't those of a wholly amorphous insulator."]}, "run_times": ["r²SCAN and HSE06 on the channel's crystal (8 atoms): 8 s on 16 vCPUs (Intel Xeon).", "melt, quench and vibrations of the glass with PET-MAD, 6 runs (95 atoms): 1,310 to 1,797 s each on 4 vCPUs (AMD EPYC).", "r²SCAN relaxation of the glass in the DFT code, 6 runs (95 atoms): 314 to 618 s each on 16 vCPUs (AMD EPYC, Intel Xeon).", "levels of the glass in the DFT code, once with HSE06 and twice with dielectric-dependent PBE0, 6 runs (95 atoms): 247 to 301 s each on 16 vCPUs (AMD EPYC).", "melt and quench of the insulator on the channel with PET-MAD, 10 runs (270 atoms): 1,211 to 9,970 s each on 16 vCPUs (AMD EPYC).", "r²SCAN relaxation of the stack in the DFT code, 10 runs (366 atoms): 231 to 517 s each on 16 vCPUs (AMD EPYC, Intel Xeon)."]}